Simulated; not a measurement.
{"formula": "SrTi(AsO4)2", "space_group": "P-3", "property": "electric field gradients and quadrupole couplings", "method": {"name": "r²SCAN", "program": "dft", "known_error": "In our tests on 74 crystals, 83 quadrupole couplings of various elements lay typically 10% from the measured ones, and within 25% four times in five, though small ones can be far off."}, "notes": ["The gradients are for atoms at rest. Vzz is the tensor's principal value of largest size. A coupling is the size of eQVzz/h, for the isotope's tabulated quadrupole moment Q (Stone, IAEA, INDC(NDS)-0833, 2021). A site's number counts its element's sites in the structure's order.", "The remaining notes are on the crystal's structure and ground state.", "In a wide-gap oxide of Ti, V, Nb, Ta, Mo or W, the gap in r²SCAN is typically 0 to 15% below the measured edge of absorption, by our tests."], "structure": {"cell": {"a": 5.113, "c": 7.154}, "sites": [["Sr", "1a", 0, 0, 0], ["Ti", "1b", 0, 0, 0.5], ["As", "2d", "1/3", "2/3", 0.2574], ["O", "2d", "1/3", "2/3", 0.0264], ["O", "6g", 0.0596, 0.3242, 0.3334]], "relaxed_in": "r²SCAN", "starting_structure": "a calculated one from the Alexandria database"}, "values": {"sites": {"Sr": {"Vzz_1e21_V_per_m2": -0.44, "asymmetry": 0.0, "isotope": "87Sr", "quadrupole_coupling_size_MHz": 3.24, "highest_NQR_line_MHz": 0.539}, "Ti": {"Vzz_1e21_V_per_m2": -1.49, "asymmetry": 0.0, "isotope": "49Ti", "quadrupole_coupling_size_MHz": 8.93, "highest_NQR_line_MHz": 1.91}, "As": {"Vzz_1e21_V_per_m2": -7.78, "asymmetry": 0.0, "Vzz_axis": "along c (towards a neighbouring O)", "isotope": "75As", "quadrupole_coupling_size_MHz": 58.5, "highest_NQR_line_MHz": 29.2}, "O1": {"Vzz_1e21_V_per_m2": 13.2, "asymmetry": 0.0, "isotope": "17O", "quadrupole_coupling_size_MHz": 8.18, "highest_NQR_line_MHz": 2.46}, "O2": {"Vzz_1e21_V_per_m2": 12.2, "asymmetry": 0.05, "isotope": "17O", "quadrupole_coupling_size_MHz": 7.53, "highest_NQR_line_MHz": 2.26}}}, "ground_state": {"method": "r²SCAN", "program": "dft", "energy_above_hull_meV_per_atom": 49, "magnetic_order": "none"}, "notes_on_the_results": {"notes": ["By Löwdin's projections, As's p orbital along the axis of Vzz holds 0.66 electrons, and the two across it 0.66 each on average. These counts move charge from anions to cations, so they compare only between sites with like neighbours, and to about 0.03 electron. In our tests an imbalance of under 0.2 electron followed the gradient poorly."]}, "run_times": {"this_property": ["r²SCAN single point with electric field gradients (12 atoms, 288 k-points): 14 s on 4 vCPUs (AMD EPYC).", "r²SCAN single point (12 atoms, 288 k-points): 20 s on 4 vCPUs (AMD EPYC).", "Together these used 2.3 vCPU-minutes."]}}